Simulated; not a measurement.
{"formula": "Rb3KTl2Cl6", "space_group": "C2/m", "property": "lattice thermal conductivity", "of": {"temperature_K": 600}, "method": {"name": "the phonons' Boltzmann equation with three-phonon, four-phonon and isotope scattering, and wave-like tunnelling between branches, on forces from r²SCAN+rVV10", "program": "The DFT code, phono3py 4.13 and FourPhonon 1.3, with our own scripts for the force constants", "known_error": "In our tests near 300 K, some in PBEsol, crystals that were too anharmonic for this method or had imaginary modes came out at 0.3 to 4 times the measured value."}, "notes": ["Rb and K are ordered here on sites with like surroundings, over which a real sample may mix them at random. The conductivity is the ordered model's. Scattering by disorder is left out, so the disordered alloy's may be several times lower, above all where it mixes unlike masses.", "An element's sites are numbered in the order in which the structure lists them.", "Wavevectors q are in the reciprocal axes of the conventional cell. After ≡ comes the shortest equivalent one.", "The vibrations are calculated without spin–orbit coupling, which can shift them with such heavy atoms.", "The remaining notes are on the crystal's structure and ground state.", "Without spin–orbit coupling, the gap in r²SCAN+rVV10 of a halide of Tl or Pb is typically about 10% too narrow.", "With spin–orbit coupling a gap in r²SCAN+rVV10 is usually too narrow, so it needn't be nearer the real one than the gap without."], "caution": "Some of these results are doubtful; see the notes after them.", "structure": {"cell": {"a": 7.899, "b": 13.669, "c": 7.849, "beta": 109.58}, "sites": [["Rb", "2a", 0, 0, 0], ["Rb", "4g", 0, 0.3305, 0], ["K", "2d", 0, 0.5, 0.5], ["Tl", "4h", 0, 0.1657, 0.5], ["Cl", "4i", 0.2542, 0, 0.7443], ["Cl", "8j", 0.244, 0.3362, 0.7413]], "relaxed_in": "r²SCAN+rVV10", "starting_structure": "a calculated one from the Alexandria database"}, "values": {"conductivity_W_per_m_K": null}, "ground_state": {"method": "r²SCAN+rVV10", "program": "dft", "energy_above_hull_meV_per_atom": 17, "magnetic_order": "none"}, "notes_on_the_results": {"notes": ["The conductivity isn't settled, since in displacements as large as thermal motion's at 600 K the cubic forces are 52.2% of the harmonic ones, and we trust force constants of the lattice at rest only up to 30%. The fitted force constants give no imaginary phonon.", "Its phonons' widths are on average 24.0% of their frequencies, counting none as over 100%, where we trust this perturbation theory only up to 8%. Without four-phonon scattering, whose calculated rates are unsure once they are so high, the mean width would be 12.5%. The solution itself came to 0.48 W/(m K), as a mean over directions. That and the figures below may be far off, and count as no values. In our tests, crystals that were too anharmonic mostly came out at 0.4 to 0.9 times their measured conductivities, but CuI at 4 times. The force constants were fitted to the forces in 118 randomly displaced supercells, with Born charges found by perturbation theory with r²SCAN.", "By direction, the solution came to 0.50 W/(m K) along a, 0.50 along b and 0.48 along c, and its principal values are 0.44, 0.50 and 0.51. The lowest lies 29° from the normal to a and b.", "The heat capacity is 1.24 MJ/(m³ K). In displacements as large as classical thermal motion's, the cubic forces are 52% of the harmonic ones. The strongest bonds set that figure, which says little of a loosely held atom. Over all the modes, most of which carry little heat, the phonons' widths are on average 24.0% of their frequencies, and would be 12.5% without four-phonon scattering. Four-phonon collisions make 24% of the scattering of those that carry the heat.", "Half of the heat is carried by phonons below 22 cm⁻¹, and nine tenths below 62, in a spectrum that reaches 185. Half is carried by free paths of over 5.3 nm, in modes that hold 1.4% of the heat capacity. Half is carried by phonons that are faster than 1.4 km/s, and half by those that live longer than 3.2 ps. These medians follow whichever modes still carry the heat, so more scattering can raise them.", "By frequency, in steps of 10 cm⁻¹ from zero, the shares of the heat are 12, 30, 31, 12, 2, 3, 3, 2, 0 and 2%, with 4% above 100. By branch, counted from the lowest at each wavevector, the first 6 carry 39, 25, 13, 3, 2 and 2%, and the other 30 together 15%.", "These are the 8 modes with the largest shares of the heat on this mesh of 810 wavevectors, each with its number of equivalent wavevectors, its frequency, speed and lifetime, and their joint share: branch 1 at q = (1/9, 1/5, 0), ×4, 7 cm⁻¹, 1.4 km/s, 37 ps, 2.2%; branch 1 at q = (0, 1/5, 1/9), ×4, 7 cm⁻¹, 1.4 km/s, 31 ps, 1.8%; branch 1 at q = (0, 1/5, 0), ×2, 5 cm⁻¹, 0.99 km/s, 96 ps, 1.8%; branch 2 at q = (0, 1/5, 1/9), ×4, 12 cm⁻¹, 3.0 km/s, 5.3 ps, 1.5%; branch 2 at q = (1/9, 1/5, 0), ×4, 12 cm⁻¹, 3.0 km/s, 5.0 ps, 1.4%; branch 3 at q = (1/9, 0, 0), ×2, 13 cm⁻¹, 2.6 km/s, 10 ps, 1.2%; branch 3 at q = (0, 0, 1/9), ×2, 13 cm⁻¹, 2.5 km/s, 10 ps, 1.2%; branch 2 at q = (1/9, 1/5, 1/9), ×4, 12 cm⁻¹, 2.4 km/s, 7.0 ps, 1.0%. The modes nearest Γ also stand for the longer waves that the mesh misses, so their shares, and those of the lowest frequencies, depend on the mesh. The four-phonon rates are sampled at random, so the lifetime and share of a mode that is scattered mostly that way can be far off.", "It would be 19% higher without four-phonon scattering, the same with one isotope of each element, and the same by relaxation times. Tunnelling between modes gives 48% of it, or 0.23 W/(m K), which is left out of the shares of the heat above. Our own correction for the longest sound waves, which phono3py's mesh samples poorly, gives 4% of the conductivity. In grains of 100 nm, whose walls scatter every phonon, it is 0.46 W/(m K), or 96% as much. That includes 0.23 W/(m K) of tunnelling, which was calculated again with the walls' scattering added to the modes' widths. Of the heat in those grains, tunnelling aside, half is carried below 23 cm⁻¹ and nine tenths below 65, and the lowest three branches carry 75%. With tunnelling, the conductivity within such a grain is 0.47 W/(m K) along a, 0.46 along b and 0.46 along c. Tunnelling isn't calculated again for the mean values without four-phonon scattering and with one isotope of each element, but is held at 0.23 W/(m K).", "By the fitted force constants, the lowest optical mode at Γ is 38 cm⁻¹, moving the atoms mostly along c, with 97% of its kinetic energy on Tl; and the lowest mode of the waves that double the cell, at the zone-boundary point q = (1, 0, 0) ≡ (0, 1, 0), is 23 cm⁻¹, with 62% of its kinetic energy on Tl, 20% on Rb (20% on Rb2) and 18% on Cl (18% on Cl2). Under 40 cm⁻¹ the fit can be off by tens of cm⁻¹, and can hide a weak instability. A mode can be low because its atoms are heavy, so these shares needn't show which atom is held most loosely.", "At 600 K its phonons are strongly damped. Heat then also shifts their frequencies, which is left out, and can change the value by a third or more.", "A separate calculation of its harmonic spectrum, by frozen waves, found no imaginary mode at its own wavevectors."]}, "run_times": {"this_property": ["Drawing of randomly displaced supercells: 1 s on 4 vCPUs (Intel Xeon).", "r²SCAN+rVV10 single point, 102 runs: from 4 s (36 atoms, 4 k-points) to 23 s (60 atoms, 4 k-points) on 16 vCPUs, summing to 15 min.", "r²SCAN+rVV10 single point, 20 runs: from 23 s (36 atoms, 2 k-points) to 39 s (48 atoms, 2 k-points) on 4 vCPUs (Intel Xeon), summing to 10 min.", "r²SCAN DFPT permittivity and Born charges with their ground state (12 atoms, 3×3×3 k-mesh, further k-points of its own for the field's response): 17 s on 16 vCPUs (AMD EPYC).", "phono3py and FourPhonon, phonon Boltzmann transport with three-phonon scattering and randomly sampled four-phonon processes, after a fit of force constants to given forces (12 atoms, 810 three-phonon q-points): 5.7 min on 16 vCPUs (Intel Xeon).", "Together these used 6.4 vCPU-hours."]}}